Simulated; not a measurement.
{"formula": "Pb2CdSnCl8", "space_group": "P2/m", "property": "spin–orbit splittings at the band edges", "method": {"name": "r²SCAN with spin–orbit coupling", "program": "dft", "known_error": "In our tests on 11 semiconductors with no atom heavier than tellurium, r²SCAN's split-off energies were typically 5% under the measured ones (in Carrier and Wei, arXiv:cond-mat/0403409), while its gaps are usually too narrow, and its spin splittings have had only one test against measurement (Sakano et al., arXiv:1205.3005)."}, "notes": ["The bands, and so the gap, were made self-consistent with spin–orbit coupling, with no atom moved.", "The crystal has an inversion, which with time reversal keeps every level twofold, so no band's spins are split.", "Coordinates of k are in the reciprocal axes of the conventional cell.", "The remaining notes are on the crystal's structure and ground state.", "Without spin–orbit coupling, the gap in r²SCAN+rVV10 of a halide of Tl or Pb is typically about 10% too narrow.", "With spin–orbit coupling a gap in r²SCAN+rVV10 is usually too narrow, so it needn't be nearer the real one than the gap without."], "structure": {"cell": {"a": 6.349, "b": 8.446, "c": 6.558, "beta": 89.97}, "sites": [["Pb", "2i", 0, 0.2418, 0], ["Cd", "1g", 0.5, 0, 0.5], ["Sn", "1h", 0.5, 0.5, 0.5], ["Cl", "2m", 0.2707, 0, 0.835], ["Cl", "2n", 0.2529, 0.5, 0.8543], ["Cl", "4o", 0.2628, 0.2335, 0.3602]], "relaxed_in": "r²SCAN+rVV10", "starting_structure": "a calculated one from the Alexandria database"}, "values": {"r²SCAN_gap_without_the_coupling_eV": 2.98, "r²SCAN_gap_with_the_coupling_eV": 2.65, "valence_top_at": "zone-boundary point k = (0, 0.5, 0)", "conduction_bottom_at": "near k = (0.28, 0.5, 0.24)", "valence_spin_splitting_meV": 0, "valence_spin_splitting_coefficient_α_eV_Å": 0, "conduction_spin_splitting_meV": 0, "conduction_spin_splitting_coefficient_α_eV_Å": 0}, "ground_state": {"method": "r²SCAN+rVV10", "program": "dft", "energy_above_hull_meV_per_atom": 68, "magnetic_order": "none"}, "notes_on_the_results": {"notes": ["Without the coupling, neither edge is a threefold level that lies clear of the other bands, so no split-off energy is given."]}, "run_times": {"this_property": ["r²SCAN single point, 2 runs (12 atoms): 10 s (36 k-points) and 29 s (108 k-points) on 4 vCPUs (Intel Xeon).", "r²SCAN single point with band energies (12 atoms, 36 k-points, bands at 90 k-points): 17 s on 16 vCPUs (Intel Xeon).", "r²SCAN single point with band energies, 2 runs (12 atoms, 36 k-points): 16 s (bands at 10 k-points) and 23 s (bands at 35 k-points) on 4 vCPUs (Intel Xeon).", "r²SCAN+SOC single point with band energies (12 atoms, 36 k-points, with a search for the band edges over many further k-points): 23 s on 16 vCPUs (Intel Xeon).", "Together these used 16 vCPU-minutes."]}}